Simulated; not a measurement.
{"material": "I-4 Ni₃P(110) on Pnma TiSi(110)", "family": "joints between two conductors", "design": {"substrate": "TiSi", "film": "Ni3P", "fit": 1}, "method": "One abrupt interface between two stoichiometric slabs in vacuum, at 0 K, with the film strained to the substrate. Indices are on the axes of each space group's standard setting. Each crystal was relaxed beforehand in r²SCAN+rVV10 in VASP. The learned potential PET-MAD ranked its faces and endings, and with D3 chose the arrangement, and but for magnetic metals and some other magnets set the film's thinning and inner displacements and each slab's far face, which DFT holds as they are. r²SCAN+rVV10 in our DFT code (PAW, 480 eV, dipole correction) relaxed up to 6 Å on each side of the interface, and the same atoms of each slab alone, for up to three pairs of endings. The values are those of the pair with the highest work of separation less the cost of its two cuts, which is the potential's less what the bare slabs gain in DFT.", "check_against_measurements": {"summary": "The works were compared with published values for 30 pairs. The 6 pairs of solid elements, whose values rest on estimated surface energies, were 0.27 J/m² off (root mean square), but the 24 of a metal on a carbide, nitride or boride, mostly measured as liquid drops and then raised by 28% (the median by which the solid metals' calculated surface energies exceed their liquids' measured surface tensions), were 1.3 J/m² too high on average, and their differences hardly beat predicting none (1.15 against 1.26 J/m²). The work functions of 41 faces, nearly all of elements, were 0.31 eV off, and 0.11 eV too low on average. Works between other compounds, and the distance, are unchecked. About a fifth of the library was added after this comparison: most of its magnets, ordered alloys and semimetals, every crystal of over 24 atoms, and those with Pr, Nd or a noble gas.", "properties": {"work of separation": {"bar": "missed, with an error in a change of 1.18 J/m², against a bar of 0.45 and 1.44 for predicting no change", "least_change_taken_as_resolved": "1.45 J/m²"}, "contact potential": {"bar": "missed, with an error in a change of 0.41 eV, against a bar of 0.30 and 0.82 for predicting no change", "least_change_taken_as_resolved": "0.45 eV"}}}, "warnings": ["Nothing tests how far the two crystals would react in time, or whether this interface could be grown. Other faces, endings or oxygen contents can give very different values."], "substrate": {"formula": "TiSi", "space_group": "Pnma", "lattice_lengths_A": [6.5, 3.627, 4.988], "face": "(110)", "cells_in_the_ending": 1, "outer_planes_before_relaxing": "Ti, Si₂ at 0.6 Å, Ti at 1.1 Å, Ti at 1.6 Å", "on_the_relaxed_bare_face": "each element's outermost atom lies at a depth of 0.0 Å for Ti and 0.1 Å for Si", "bare_work_function_eV": 4.11}, "film": {"formula": "Ni3P", "space_group": "I-4", "lattice_lengths_A": [8.844, 8.844, 4.317], "face": "(110)", "cells_in_the_ending": 1, "outer_planes_before_relaxing": "Ni₂, NiP at 0.4 Å, P at 1.0 Å, Ni at 1.3 Å", "on_the_relaxed_bare_face": "each element's outermost atom lies at a depth of 0.0 Å for Ni and 0.1 Å for P", "note": "The lattice lengths are the unstrained crystal's, and the bare levels the strained film's.", "bare_work_function_eV": 4.88}, "fit": "4 cells of Ni₃P(110) on 3 of TiSi(110), with [001] along [1-11], in 111.4 Å² and 224 atoms; the film is strained by +5.0% and −1.7% in the plane and −1.4% along its normal", "values": {"work_of_separation_J_per_m2": 2.93, "shortest_distance_across_A": 2.23, "contact_potential_eV": 0.77}, "standard_errors": {"work_of_separation_J_per_m2": 0.03, "contact_potential_eV": 0.13, "shortest_distance_across_A": 0.04}, "definitions": {"work_of_separation_J_per_m2": "The energy to part the interface into two relaxed slabs, with the film still strained.", "shortest_distance_across_A": "The shortest distance between an atom of the substrate and one of the film.", "contact_potential_eV": "The film's work function less the substrate's, on the bare faces that join.", "standard_errors": "Rough allowances for tied endings, a field in a slab, charge in r²SCAN's bands or a semimetal's gap on the k-mesh. They aren't statistical, and leave out the method's own error."}, "search": ["the learned potential PET-MAD, with D3's dispersion, relaxed 32 placings of 2 pairs of endings, and has a work of separation of 3.31 J/m² for this one", "TiSi ends, before relaxing and in one cell of its face, in Ti, Si₂ at 0.6 Å, Ti at 1.1 Å, Ti at 1.6 Å", "Ni₃P ends, before relaxing and in one cell of its face, in Ni₂, NiP at 0.4 Å, P at 1.0 Å, Ni at 1.3 Å"], "other_endings": ["in the same DFT with TiSi ending in Si, Ti at 0.4 Å, Ti at 0.9 Å, Si₂ at 1.4 Å (the cut goes through a plane of Si₂, and leaves it partly filled, with Si), which ranks 0.12 J/m² behind: contact potential +0.51 eV and work of separation 2.87 J/m², with a bare work function of 4.37 eV for TiSi and Ni–Si nearest across (its joined cell's furthest atom, of Si, moved 2.22 Å; less sure, for a rearranged joined cell and the start of a reaction or of mixing)", "another pair of endings ties with the first, in this ranking or in the potential's alone, so its values could have come first"], "bonding": "shortest distance across 2.23 Å (Ni–Si, the film's atom first); contacts within 1.17 times their covalent radii and 0.7 Å of both atoms' shortest: Ni–Si 10.8 per nm² at 2.23–2.36 Å, Ni–Ti 13.5 per nm² at 2.31–2.97 Å, P–Ti 5.4 per nm² at 2.43–2.89 Å", "structure": {"cell_A": [[4.988, 7.443, 0.0], [-9.976, 7.443, 0.0], [0.0, 0.0, 38.4]], "symbols": "Ti Si Si Ti Ti Si Si Ti Ti Si Si Ti Ti Si Si Ti Ti Si Si Ti Ti Si Si Ti Ti Si Si Ti Ti Si Si Ti Ti Si Si Ti Ti Si Si Ti Ti Si Si Ti Ti Si Si Ti Ti Si Si Ti Ti Si Si Ti Ti Si Si Ti Ti Si Si Ti Ti Si Si Ti Ti Si Si Ti Ti Si Si Ti Ti Si Si Ti Ti Si Si Ti Ti Si Si Ti Ti Si Si Ti Ti Si Si Ti Ni Ni P Ni P Ni Ni Ni Ni Ni Ni P Ni P Ni Ni Ni Ni P Ni P Ni Ni Ni Ni Ni Ni P Ni P Ni Ni Ni Ni P Ni P Ni Ni Ni Ni Ni Ni P Ni P Ni Ni Ni Ni P Ni P Ni Ni Ni Ni Ni Ni P Ni P Ni Ni Ni Ni P Ni P Ni Ni Ni Ni Ni Ni P Ni P Ni Ni Ni Ni P Ni P Ni Ni Ni Ni Ni Ni P Ni P Ni Ni Ni Ni P Ni P Ni Ni Ni Ni Ni Ni P Ni P Ni Ni Ni Ni P Ni P Ni Ni Ni Ni Ni Ni P Ni P Ni Ni", "substrate_atoms": 96, "positions_from_the_learned_potential_A": [[-3.04, 13.09, 7.31], [-5.54, 4.84, 7.38], [-3.21, 8.12, 7.6], [-5.61, 7.33, 8.26], [-4.35, 10.23, 8.68], [-1.81, 9.53, 8.85], [-4.31, 12.67, 9.37], [-1.87, 11.93, 9.74], [-8.13, 7.37, 10.19], [-5.73, 6.61, 10.65], [-3.18, 9.8, 10.88], [-0.63, 9.07, 11.29], [-4.35, 11.92, 11.79], [-1.77, 11.18, 12.19], [-9.25, 6.94, 12.46], [-6.84, 6.19, 12.88], [-3.13, 9.07, 13.35], [-0.72, 8.32, 13.75], [-3.21, 11.54, 14.02], [-0.64, 10.78, 14.44], [-4.35, 13.63, 14.95], [-6.78, 5.47, 15.36], [-4.25, 8.63, 15.6], [-1.86, 7.89, 16.01], [-3.08, 10.76, 16.4], [-0.7, 10.01, 16.87], [-3.21, 13.15, 17.35], [-5.7, 5.0, 17.63], [-4.33, 8.0, 18.08], [-6.74, 7.16, 18.56], [-4.22, 10.65, 18.61], [-1.88, 9.52, 19.06], [1.95, 5.65, 7.31], [-5.54, 12.28, 7.38], [-8.19, 8.12, 7.6], [4.37, 7.33, 8.26], [0.64, 2.79, 8.68], [-6.79, 9.53, 8.85], [0.68, 5.23, 9.37], [-6.86, 11.93, 9.74], [1.85, 7.37, 10.19], [4.24, 6.61, 10.65], [-8.17, 9.8, 10.88], [-5.62, 9.07, 11.29], [0.64, 4.47, 11.79], [-6.76, 11.18, 12.19], [0.72, 6.94, 12.46], [3.13, 6.19, 12.88], [-8.12, 9.07, 13.35], [-5.72, 8.31, 13.76], [1.77, 4.08, 14.03], [-5.61, 10.79, 14.42], [0.62, 6.18, 14.92], [3.18, 5.46, 15.34], [0.75, 1.18, 15.6], [-6.83, 7.91, 16.08], [1.87, 3.34, 16.45], [-5.65, 10.07, 16.82], [1.76, 5.75, 17.3], [-5.65, 12.5, 17.55], [-9.35, 7.93, 18.06], [3.18, 7.07, 18.69], [0.67, 3.16, 18.77], [-6.87, 9.85, 18.94], [-3.04, 5.65, 7.31], [-0.55, 4.84, 7.38], [1.78, 8.12, 7.6], [-0.62, 7.33, 8.26], [0.64, 10.23, 8.68], [-1.81, 2.09, 8.85], [-4.31, 5.23, 9.37], [-1.87, 4.49, 9.74], [-3.14, 7.37, 10.19], [-0.75, 6.61, 10.65], [1.8, 9.8, 10.88], [-0.63, 1.62, 11.29], [-4.35, 4.47, 11.79], [-1.77, 3.74, 12.19], [-4.27, 6.94, 12.46], [-1.85, 6.19, 12.88], [1.85, 9.07, 13.35], [-0.72, 0.86, 13.77], [-3.22, 4.08, 14.03], [-0.63, 3.33, 14.42], [-4.36, 6.18, 14.92], [-1.81, 5.45, 15.34], [0.73, 8.62, 15.6], [3.14, 7.88, 16.08], [-3.1, 3.28, 16.41], [-0.65, 2.6, 16.82], [-3.27, 5.69, 17.29], [-0.67, 5.02, 17.57], [0.61, 7.95, 18.05], [-1.86, 7.1, 18.45], [0.75, 10.59, 18.67], [-1.82, 2.13, 18.9], [-1.51, 1.8, 31.09], [-5.16, 14.41, 30.99], [2.69, 7.07, 30.93], [-7.7, 6.63, 30.79], [-6.88, 8.73, 30.5], [0.92, 1.41, 30.08], [-1.08, 3.02, 29.08], [3.69, 7.92, 28.99], [-4.38, 13.86, 28.68], [-7.18, 7.62, 28.56], [0.68, 1.67, 27.68], [2.36, 7.54, 27.36], [-1.68, 2.16, 26.79], [-7.32, 8.99, 26.8], [4.38, 7.34, 26.5], [-8.11, 6.75, 26.41], [2.27, 7.28, 25.12], [-8.84, 8.8, 25.12], [-1.01, 1.43, 24.78], [-6.44, 8.57, 24.72], [-8.02, 6.89, 24.18], [-5.26, 14.44, 23.89], [2.62, 8.57, 23.05], [-0.07, 2.33, 22.95], [-8.21, 8.33, 22.61], [-3.43, 13.15, 22.36], [4.22, 7.23, 21.5], [-1.44, 1.98, 21.3], [1.91, 7.69, 20.52], [-8.77, 7.03, 20.65], [0.57, 1.66, 20.46], [-6.95, 8.22, 20.59], [-2.76, 11.1, 31.09], [-1.42, 8.83, 30.99], [-3.54, 8.93, 30.93], [1.03, 8.49, 30.79], [-3.14, 3.15, 30.5], [-0.33, 10.71, 30.08], [-2.33, 12.33, 29.08], [-2.54, 9.78, 28.99], [-0.64, 8.28, 28.68], [1.55, 9.48, 28.56], [-0.57, 10.97, 27.68], [-3.88, 9.4, 27.36], [-2.92, 11.46, 26.79], [-3.58, 3.4, 26.8], [-1.85, 9.2, 26.5], [0.62, 8.61, 26.41], [-3.95, 9.19, 25.11], [-0.13, 10.67, 25.12], [-2.26, 10.76, 24.73], [-2.7, 2.99, 24.76], [0.71, 8.77, 24.21], [-1.51, 8.85, 23.96], [-3.59, 10.48, 22.98], [-1.32, 11.67, 22.89], [0.58, 10.22, 22.61], [0.3, 7.62, 22.4], [-1.81, 9.21, 21.62], [-2.61, 11.27, 21.12], [-4.23, 9.6, 20.57], [0.16, 9.0, 20.64], [-0.54, 11.15, 20.46], [-3.13, 3.33, 20.58], [0.98, 5.52, 31.09], [-7.66, 10.69, 30.99], [0.2, 3.35, 30.93], [-5.2, 10.35, 30.79], [-4.38, 12.45, 30.5], [3.41, 5.13, 30.08], [1.41, 6.74, 29.08], [1.2, 4.2, 28.99], [-6.87, 10.14, 28.68], [-4.68, 11.34, 28.56], [3.17, 5.39, 27.68], [-0.14, 3.81, 27.36], [0.82, 5.88, 26.79], [-4.83, 12.71, 26.8], [1.89, 3.62, 26.5], [-5.61, 10.47, 26.41], [-0.22, 3.6, 25.12], [-6.35, 12.52, 25.12], [1.49, 5.15, 24.74], [-3.94, 12.31, 24.72], [-5.53, 10.62, 24.21], [-7.75, 10.71, 23.86], [0.18, 4.87, 22.97], [2.37, 6.06, 22.86], [-5.64, 12.15, 22.65], [-5.93, 9.44, 22.41], [1.87, 3.5, 21.4], [1.12, 5.6, 21.11], [-0.55, 4.09, 20.49], [-5.98, 10.99, 20.89], [3.11, 5.39, 20.24], [-4.35, 12.37, 20.17], [-5.25, 7.38, 31.09], [-3.91, 5.11, 30.99], [-6.04, 5.21, 30.93], [-1.46, 4.77, 30.79], [-0.64, 6.87, 30.5], [-2.82, 6.99, 30.08], [-4.82, 8.6, 29.08], [-5.04, 6.06, 28.99], [-3.13, 4.56, 28.68], [-0.94, 5.76, 28.56], [-3.07, 7.25, 27.68], [-6.37, 5.67, 27.36], [-5.42, 7.74, 26.79], [-1.09, 7.12, 26.8], [-4.35, 5.48, 26.5], [-1.87, 4.89, 26.41], [-6.44, 5.47, 25.1], [-2.62, 6.96, 25.13], [-4.76, 7.03, 24.73], [-0.2, 6.72, 24.72], [-1.76, 5.09, 24.25], [-3.99, 5.13, 23.93], [-6.08, 6.76, 22.95], [-3.81, 7.95, 22.91], [-1.88, 6.54, 22.61], [-2.07, 3.89, 22.54], [-4.3, 5.47, 21.56], [-5.02, 7.49, 21.14], [-6.75, 5.81, 20.47], [-2.28, 5.37, 20.82], [-3.0, 7.4, 20.41], [-0.55, 6.73, 20.25]], "relaxed_positions_A": [[-3.04, 13.09, 7.31], [-5.54, 4.84, 7.38], [-3.21, 8.12, 7.6], [-5.61, 7.33, 8.26], [-4.35, 10.23, 8.68], [-1.81, 9.53, 8.85], [-4.31, 12.67, 9.37], [-1.87, 11.93, 9.74], [-8.13, 7.37, 10.19], [-5.73, 6.61, 10.65], [-3.18, 9.8, 10.88], [-0.63, 9.07, 11.29], [-4.35, 11.92, 11.79], [-1.77, 11.18, 12.19], [-9.25, 6.94, 12.46], [-6.84, 6.19, 12.88], [-3.13, 9.07, 13.35], [-0.72, 8.32, 13.76], [-3.21, 11.56, 14.03], [-0.64, 10.79, 14.46], [-4.36, 13.65, 14.95], [-6.79, 5.49, 15.37], [-4.26, 8.67, 15.61], [-1.87, 7.92, 16.04], [-3.08, 10.8, 16.43], [-0.7, 10.04, 16.91], [-3.21, 13.2, 17.35], [-5.69, 5.04, 17.63], [-4.35, 8.03, 18.1], [-6.74, 7.17, 18.59], [-4.23, 10.67, 18.66], [-1.87, 9.56, 19.11], [1.95, 5.65, 7.31], [-5.54, 12.28, 7.38], [-8.19, 8.12, 7.6], [4.37, 7.33, 8.26], [0.64, 2.79, 8.68], [-6.79, 9.53, 8.85], [0.68, 5.23, 9.37], [-6.86, 11.93, 9.74], [1.85, 7.37, 10.19], [4.24, 6.61, 10.65], [-8.17, 9.8, 10.88], [-5.62, 9.07, 11.29], [0.64, 4.47, 11.79], [-6.76, 11.18, 12.19], [0.72, 6.94, 12.46], [3.13, 6.19, 12.88], [-8.12, 9.07, 13.35], [-5.71, 8.32, 13.76], [1.78, 4.1, 14.04], [-5.62, 10.8, 14.44], [0.62, 6.21, 14.94], [3.18, 5.48, 15.36], [0.74, 1.22, 15.61], [-6.84, 7.96, 16.08], [1.87, 3.38, 16.49], [-5.66, 10.1, 16.86], [1.77, 5.79, 17.32], [-5.65, 12.53, 17.57], [-9.35, 7.97, 18.07], [3.19, 7.08, 18.73], [0.68, 3.17, 18.81], [-6.87, 9.86, 18.99], [-3.04, 5.65, 7.31], [-0.55, 4.84, 7.38], [1.78, 8.12, 7.6], [-0.62, 7.33, 8.26], [0.64, 10.23, 8.68], [-1.81, 2.09, 8.85], [-4.31, 5.23, 9.37], [-1.87, 4.49, 9.74], [-3.14, 7.37, 10.19], [-0.75, 6.61, 10.65], [1.8, 9.8, 10.88], [-0.63, 1.62, 11.29], [-4.35, 4.47, 11.79], [-1.77, 3.74, 12.19], [-4.27, 6.94, 12.46], [-1.85, 6.19, 12.88], [1.85, 9.07, 13.35], [-0.72, 0.87, 13.77], [-3.22, 4.1, 14.03], [-0.63, 3.35, 14.44], [-4.36, 6.21, 14.94], [-1.81, 5.46, 15.36], [0.73, 8.65, 15.62], [3.13, 7.92, 16.1], [-3.1, 3.32, 16.45], [-0.66, 2.63, 16.85], [-3.26, 5.74, 17.3], [-0.66, 5.06, 17.6], [0.62, 7.99, 18.09], [-1.84, 7.13, 18.49], [0.75, 10.64, 18.7], [-1.8, 2.14, 18.94], [-1.51, 1.82, 31.17], [-5.16, 14.43, 31.07], [2.69, 7.09, 31.0], [-7.7, 6.65, 30.87], [-6.88, 8.75, 30.57], [0.92, 1.43, 30.16], [-1.08, 3.04, 29.16], [3.69, 7.94, 29.06], [-4.38, 13.88, 28.75], [-7.18, 7.64, 28.63], [0.68, 1.69, 27.75], [2.36, 7.56, 27.43], [-1.68, 2.18, 26.87], [-7.32, 9.01, 26.88], [4.38, 7.36, 26.58], [-8.11, 6.77, 26.49], [2.28, 7.3, 25.2], [-8.83, 8.82, 25.17], [-1.0, 1.45, 24.85], [-6.43, 8.6, 24.78], [-8.02, 6.9, 24.25], [-5.26, 14.45, 23.97], [2.64, 8.58, 23.11], [-0.07, 2.36, 23.02], [-8.2, 8.34, 22.66], [-3.42, 13.15, 22.43], [4.25, 7.28, 21.59], [-1.42, 2.0, 21.36], [1.94, 7.73, 20.57], [-8.75, 7.04, 20.74], [0.58, 1.68, 20.49], [-6.95, 8.23, 20.64], [-2.76, 11.12, 31.17], [-1.42, 8.85, 31.07], [-3.54, 8.95, 31.0], [1.03, 8.51, 30.87], [-3.14, 3.17, 30.57], [-0.33, 10.73, 30.16], [-2.33, 12.35, 29.16], [-2.55, 9.8, 29.06], [-0.64, 8.3, 28.75], [1.55, 9.5, 28.63], [-0.57, 10.99, 27.75], [-3.88, 9.42, 27.43], [-2.92, 11.48, 26.87], [-3.58, 3.42, 26.88], [-1.85, 9.22, 26.58], [0.62, 8.63, 26.49], [-3.95, 9.2, 25.18], [-0.11, 10.68, 25.18], [-2.25, 10.77, 24.81], [-2.7, 3.01, 24.81], [0.71, 8.76, 24.26], [-1.51, 8.86, 24.02], [-3.58, 10.48, 23.06], [-1.31, 11.68, 22.97], [0.58, 10.23, 22.67], [0.3, 7.61, 22.44], [-1.78, 9.21, 21.68], [-2.6, 11.29, 21.21], [-4.2, 9.62, 20.63], [0.16, 8.99, 20.65], [-0.53, 11.16, 20.51], [-3.13, 3.32, 20.63], [0.98, 5.54, 31.17], [-7.66, 10.71, 31.07], [0.2, 3.37, 31.0], [-5.2, 10.37, 30.87], [-4.38, 12.47, 30.57], [3.41, 5.15, 30.16], [1.41, 6.76, 29.16], [1.2, 4.22, 29.06], [-6.87, 10.16, 28.75], [-4.69, 11.36, 28.63], [3.17, 5.41, 27.75], [-0.14, 3.83, 27.43], [0.82, 5.9, 26.87], [-4.83, 12.73, 26.88], [1.89, 3.64, 26.58], [-5.61, 10.49, 26.49], [-0.21, 3.62, 25.19], [-6.34, 12.53, 25.18], [1.5, 5.17, 24.81], [-3.93, 12.33, 24.79], [-5.53, 10.63, 24.26], [-7.76, 10.72, 23.91], [0.2, 4.88, 23.04], [2.39, 6.09, 22.94], [-5.62, 12.15, 22.71], [-5.94, 9.47, 22.45], [1.87, 3.51, 21.43], [1.13, 5.63, 21.19], [-0.53, 4.08, 20.56], [-5.97, 11.01, 20.92], [3.14, 5.46, 20.36], [-4.32, 12.39, 20.23], [-5.26, 7.4, 31.17], [-3.92, 5.13, 31.07], [-6.04, 5.23, 31.0], [-1.46, 4.79, 30.87], [-0.64, 6.89, 30.57], [-2.82, 7.01, 30.16], [-4.82, 8.62, 29.16], [-5.04, 6.08, 29.06], [-3.13, 4.58, 28.75], [-0.94, 5.78, 28.63], [-3.07, 7.27, 27.75], [-6.37, 5.7, 27.43], [-5.42, 7.76, 26.87], [-1.09, 7.14, 26.88], [-4.35, 5.5, 26.58], [-1.87, 4.91, 26.49], [-6.44, 5.49, 25.18], [-2.61, 6.97, 25.19], [-4.75, 7.05, 24.8], [-0.19, 6.73, 24.78], [-1.77, 5.1, 24.31], [-4.0, 5.14, 24.0], [-6.08, 6.76, 23.02], [-3.8, 7.97, 22.98], [-1.87, 6.54, 22.68], [-2.07, 3.9, 22.59], [-4.3, 5.48, 21.63], [-5.01, 7.52, 21.22], [-6.74, 5.82, 20.54], [-2.27, 5.37, 20.88], [-3.0, 7.41, 20.45], [-0.55, 6.73, 20.3]], "largest_force_eV_per_A": 0.044}, "run_times": ["structure search with the learned potential PET-MAD and D3 (224 atoms): 356 s on 16 vCPUs (Intel Xeon).", "r²SCAN+rVV10 relaxation of a slab in our DFT code, 5 runs (96 to 224 atoms): 64 to 1,058 s each on 16 vCPUs (AMD EPYC, Intel Xeon).", "r²SCAN+rVV10 single point of a slab in our DFT code, 2 runs (224 atoms): 411 to 440 s each on 60 vCPUs (Intel Xeon).", "r²SCAN+rVV10 single point of a slab in our DFT code, 3 runs (96 to 128 atoms): 43 to 244 s each on 16 vCPUs (AMD EPYC, Intel Xeon)."]}